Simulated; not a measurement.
{"formula": "Na2UO2(P2O7)", "space_group": "Pna2_1", "property": "point defect", "of": {"defect": "S on O's site", "site": ["O", "4a", 0.0437, 0.5314, 0.7764]}, "method": {"name": "r²SCAN supercell at one k-point, searched from several starting structures in PBEsol, corrected for its size, and set against HSE06's band edges", "program": "VASP 6.6.1, with our DFT code for the band edges and the permittivity, and pydefect 0.10.1 for the correction"}, "notes": ["The band edges are HSE06's, by our DFT code, 4.3 eV apart. Aligned by the mean electrostatic potential, HSE06's valence-band top lies 0.75 eV below r²SCAN's, and its conduction-band bottom 0.94 eV above r²SCAN's, whose gap is 2.62 eV with the supercell's settings. These values leave out spin–orbit coupling, which narrows the ground state's gap by 0.26 eV. Unless it is said below, a deep level stays put while those edges move, so its depth changes by that edge's shift.", "An electron that might trap itself beside it wasn't sought. Only the nearest neighbours are listed, so longer bonds may be left out.", "The remaining notes are on the crystal's structure and ground state.", "Where empty 5f levels set the gap, that in r²SCAN can be far narrower than a hybrid functional's, and we haven't tested it against measurement.", "With spin–orbit coupling a gap in r²SCAN is usually too narrow, so it needn't be nearer the real one than the gap without."], "caution": "Some of these results are doubtful; see the notes after them.", "values": {"stable_charges": null, "transition_levels": null, "formation_energy_with_fermi_level_at_valence_band_top_eV": null, "formation_energy_with_fermi_level_in_mid_gap_eV": null}, "structure": {"cell": {"a": 13.317, "b": 8.089, "c": 6.976}, "sites": [["Na", "4a", 0.0327, 0.017, 0], ["Na", "4a", 0.1643, 0.265, 0.2672], ["U", "4a", 0.2001, 0.7507, 0.2601], ["P", "4a", 0.0767, 0.3421, 0.7604], ["P", "4a", 0.0972, 0.7113, 0.7601], ["O", "4a", 0.0109, 0.8308, 0.7567], ["O", "4a", 0.0214, 0.7533, 0.2515], ["O", "4a", 0.0437, 0.5314, 0.7764], ["O", "4a", 0.14, 0.2915, 0.9337], ["O", "4a", 0.1447, 0.3164, 0.5882], ["O", "4a", 0.1762, 0.9697, 0.264], ["O", "4a", 0.1613, 0.7121, 0.5798], ["O", "4a", 0.1639, 0.7334, 0.9357], ["O", "4a", 0.2247, 0.5343, 0.2505]], "relaxed_in": "r²SCAN", "starting_structure": "a measured one from the Crystallography Open Database"}, "ground_state": {"method": "r²SCAN", "program": "our DFT code", "energy_above_hull_meV_per_atom": 0, "magnetic_order": "none"}, "notes_on_the_results": {"notes": ["Charges from +2 to −2 were calculated, in a supercell of 112 atoms whose images lie 10.7 Å apart. There, at one mean-value k-point, away from Γ, VASP relaxed 17 defect structures with PBEsol, and then, with r²SCAN, the best at each charge that the defect held. A relaxation stops, often at its first step in the second functional, once it is predicted to gain under 4 meV more in the first or 8 meV in the second, and that gain is counted. One that runs out of steps may have up to 50 meV left. The size correction (after Kumagai and Oba) uses a static permittivity of 6.5 to 11.9 by axis. Of three sites it is on the one that is lowest at a charge of 0, by 0.36 and 0.41 eV in PBEsol. Its other charges were started only there, and on another site its levels may differ. Of the nine sites that O has, only three were calculated.", "The defect's levels aren't settled, since at a charge of −1 and −2 a run didn't finish or didn't settle.", "The study goes on without counting those runs of the defect, so none of the numbers below is settled. That leaves no calculated state at a charge of −1 and −2, though one there may be stable. It may lie far lower, so any formation energy below may be far too high, and any charge beyond those that were calculated is a guess. As the Fermi level rises through the gap, the defect's charge goes from +1 to 0. (+1/0) lies 0.89 eV above the valence-band top and 3.42 eV below the conduction-band bottom.", "At a charge of 0, it has 2 P at 2.05 to 2.09 Å and 1 Na at 2.96 Å, where O had 2 P at 1.60 to 1.62 Å, and lies 0.5 Å off the site. At a charge of +1, with one unpaired electron and 61% of the atoms' spin on one S, it has 2 P at 2.14 to 2.17 Å and 1 Na at 3.10 Å, where O had 2 P at 1.60 to 1.62 Å and 1 Na at 3.22 Å, and lies 0.5 Å off the site.", "Formation energy, not settled: 1.24 eV with the Fermi level in mid-gap (0.35 eV at the valence-band top and 1.24 eV at the conduction-band bottom), under the conditions of growth that favour the defect most, with chemical potentials, counted from the elements at 0 K, of 0.00 eV for S and −2.16 eV for O, in equilibrium with elemental S, solid Na₄P₂O₇ from the Materials Project and solid UO(PO₄) (structure by analogy).", "At a charge of +1 the defect can capture an electron from the conduction-band bottom, which frees 3.42 eV. Its luminescence isn't settled, since its levels aren't, so these numbers are only for information. The atoms then move, by 2.6 amu^½ Å in mass-weighted distance, and give 0.99 eV to phonons, so the emission peaks at 2.43 eV. Of that relaxation, 0.39 eV is the correction for the cell's size, mostly for the ions' polarisation beyond it. The motion and its forces are only those within the cell. By the forces that set off that motion, the phonons' mean energy is 72 meV, and so the Huang–Rhys factor is 14. That makes the band 0.63 eV wide at half its height in the cold, and 0.67 eV at 300 K. The two states' parabolas cross 1.5 eV up, which is the classical barrier to capture without light. Any error in HSE06's gap passes into these energies.", "At a charge of −1 and −2 at least one starting structure didn't settle, or rearranged the whole cell, and is left out. Much of the conduction-band bottom lies on U, whose 5f levels r²SCAN misplaces, so the defect's levels are less sure than usual.", "The remaining notes are on the crystal's structure and ground state.", "The ground state's band edges weren't searched for again with spin–orbit coupling, so its gap with that may be too wide."], "on_the_method": {"known_error": "This sort of defect wasn't checked systematically, but donors' levels deeper than 0.1 eV were 0.4 eV from measured ones on average, and anion vacancies' 0.6 eV; formation energies were 0.5 eV off for Schottky and Frenkel pairs, nearly all in halides, and a like calculation of neutral oxygen vacancies was 0.8 eV off."}}, "run_times": {"this_property": ["Our DFT code, r²SCAN single point (56 atoms, 18 k-points): 14 s on 16 vCPUs (AMD EPYC).", "Our DFT code, HSE06 single point (56 atoms, 18 k-points): 4.5 min on 32 vCPUs (AMD EPYC).", "Our DFT code, r²SCAN single point with band energies (56 atoms, 32 k-points, bands at 4 k-points): 23 s on 16 vCPUs (AMD EPYC).", "Our DFT code, r²SCAN DFPT Γ-point phonons, permittivity and Born charges with their ground state (56 atoms, 24 k-points, 96-point k-mesh for the field's response in a reduced basis): 2.3 h on 16 vCPUs (AMD EPYC).", "pydefect, finite-size charge corrections, 10 runs: 2 to 4 s each on 4 vCPUs, summing to 27 s.", "Its runs, timed or not, include those on the perfect crystal, and any on an element, but not those behind its hull of competing phases."]}}